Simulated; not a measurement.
{"material": "amorphous MgO on monolayer MoTe₂", "family": "amorphous insulators on monolayer channels", "design": {"channel": "MoTe2", "host": "Mg", "guest": null, "share": 0.5, "nitrogen": 0}, "what": "one periodic stack of amorphous MgO and monolayer MoTe₂, with two interfaces", "formula": "Mg90Mo12H8O94Te24", "method": "A stack is periodic, with one perfect trigonal prismatic sheet of 12 formula units between the two faces of a film of the insulator. The film was melted and quenched alone by the learned potential PET-MAD, with every mass set to 25 u, and four hydrogens on each face, which extra anions balance (two H₂O in an oxide). Restraints kept it within 21 Å, the anions apart, and each hydrogen on an anion near its face. That potential, with D3's dispersion, laid the sheet on the film and set the stack's height. Then r²SCAN+rVV10 relaxed its atoms for up to about eight steps at Γ, and r²SCAN at one other k-point lined up the sheet and the film's middle by the potentials at their atoms. The insulator's edges are medians over 6 cells of the glass alone, which PET-MAD quenched and r²SCAN relaxed. They are from PBE0 with 1/ε∞ of exact exchange, in one snapshot of PET-MAD's zero-point and 300 K vibrations. The sheet is cut from the 2H crystal, as r²SCAN+rVV10 relaxes that. Its edges are the free sheet's in HSE06, each moved as spin–orbit coupling moves r²SCAN's. The code is our DFT code, but for the crystal, the spin–orbit shifts and the glass's ε∞, which are VASP's.", "check_against_measurements": {"summary": "This method failed its check, against 20 barriers for holes by photoemission on MoS₂ and WS₂ of one or more layers. A change of insulator was 1.31 eV off (root mean square), where 0.5 was allowed and predicting no change gives 1.28. The values were 1.0 eV off, and the worst, one each of TiO₂ and ZnO, 2.5 eV. Three changes of channel on silica were 0.95 eV off, against 0.57. Six conduction edges by internal photoemission were from 0.4 eV too low to 1.4 eV too high. These figures are from before hydrogen was tethered to the anions in the melt. The channel's gap, which the barrier for electrons subtracts, is unchecked, as are the density, the permittivity and the bonds.", "properties": {}}, "caveats": ["The barriers rest on the dipoles of the film's faces, which the potential and the assumed amount of hydrogen set, and the standard errors leave that out. The potential feels no long-range field, and nothing keeps a film unpolarised. So a stack's barriers are for the film's middle, between faces whose own can differ by 2 eV. An insulator that is grown on a sheet may meet it quite differently, and its screening of the sheet's gap isn't included.", "A stack has a gap if r²SCAN gives it over 0.3 eV at its one k-point. The others are averaged in, and the mean is unsound if they are the majority.", "By our own rule, a cell is partly crystallised if its cations' strongest Bragg peak is over half a perfect crystal's. Glassy ones have 0.15 to 0.4 of it, and some lie between.", "The hybrid's gaps of these glasses can miss those of real films by about 2 eV either way. Silica's is 9.9 eV against a measured 8.9 (Afanas'ev and Stesmans, 2000).", "The quick quench leaves defects in some films, such as molecules of water, or silicon with under four anions."], "this_stack": {"electron_barrier_ev": 2.098, "hole_barrier_ev": 2.189, "r2scan_gap_at_one_k_point_ev": 1.438}, "mean_of_all_stacks": {"electron_barrier_ev": 2.377, "hole_barrier_ev": 1.91, "percent_with_a_gap": 100.0}, "partly_crystallised": false, "strongest_bragg_peak_of_the_cations": 0.175, "closest_pair_across_without_hydrogen": {"atoms": "Te–Mg", "angstrom": 2.93}, "hydrogens_on_no_anion": 0, "quench_ps": 15.0, "structure_from_learned_potential": {"lattice_angstrom": [[12.271, 0.0, 0.0], [-6.135, 10.627, 0.0], [0.0, 0.0, 26.489]], "sites_fractional": [["Mo", 0.1974, 0.6602, 0.057], ["Te", 0.8628, 0.3235, 0.9898], ["Te", 0.8639, 0.3247, 0.1264], ["Mo", 0.3638, 0.9925, 0.0581], ["Te", 0.0289, 0.6583, 0.9899], ["Te", 0.0302, 0.6573, 0.1242], ["Mo", 0.1957, 0.1566, 0.0595], ["Te", 0.8642, 0.8264, 0.9904], ["Te", 0.8635, 0.8253, 0.1259], ["Mo", 0.3678, 0.4933, 0.058], ["Te", 0.0293, 0.1558, 0.9912], ["Te", 0.03, 0.1595, 0.127], ["Mo", 0.5313, 0.8233, 0.0572], ["Te", 0.197, 0.4924, 0.9917], ["Te", 0.1974, 0.4911, 0.1232], ["Mo", 0.5329, 0.325, 0.0592], ["Te", 0.197, 0.9923, 0.9902], ["Te", 0.1971, 0.9904, 0.127], ["Mo", 0.6973, 0.6581, 0.0575], ["Te", 0.3649, 0.3221, 0.9932], ["Te", 0.365, 0.3259, 0.1268], ["Mo", 0.8644, 0.9924, 0.059], ["Te", 0.5315, 0.6578, 0.9889], ["Te", 0.5322, 0.6585, 0.1259], ["Mo", 0.6974, 0.1587, 0.0584], ["Te", 0.3646, 0.8262, 0.9896], ["Te", 0.3647, 0.8238, 0.1241], ["Mo", 0.8623, 0.4897, 0.0576], ["Te", 0.5312, 0.1587, 0.9905], ["Te", 0.5307, 0.1576, 0.1266], ["Mo", 0.0311, 0.8265, 0.058], ["Te", 0.6962, 0.49, 0.9899], ["Te", 0.6983, 0.493, 0.1262], ["Mo", 0.0276, 0.3222, 0.058], ["Te", 0.6986, 0.9922, 0.9907], ["Te", 0.696, 0.9906, 0.1257], ["O", 0.9675, 0.0166, 0.6823], ["Mg", 0.3758, 0.6459, 0.357], ["O", 0.3075, 0.3826, 0.2639], ["Mg", 0.5836, 0.4703, 0.3516], ["O", 0.504, 0.783, 0.3102], ["Mg", 0.0552, 0.2603, 0.5587], ["O", 0.7472, 0.7902, 0.8492], ["O", 0.3977, 0.4711, 0.5014], ["O", 0.4066, 0.625, 0.2253], ["O", 0.15, 0.197, 0.331], ["Mg", 0.3308, 0.549, 0.7656], ["Mg", 0.2195, 0.8702, 0.6142], ["O", 0.4882, 0.6756, 0.7959], ["Mg", 0.8314, 0.963, 0.8057], ["O", 0.7053, 0.2335, 0.4568], ["O", 0.8831, 0.2232, 0.5703], ["O", 0.6465, 0.7894, 0.5995], ["O", 0.3979, 0.0335, 0.85], ["O", 0.1191, 0.1658, 0.5264], ["Mg", 0.6146, 0.533, 0.7266], ["O", 0.4222, 0.5253, 0.6111], ["Mg", 0.465, 0.9209, 0.531], ["O", 0.6589, 0.2533, 0.8419], ["O", 0.7612, 0.5607, 0.6012], ["O", 0.9683, 0.2506, 0.6947], ["Mg", 0.304, 0.5741, 0.4933], ["Mg", 0.1245, 0.6242, 0.5521], ["O", 0.4504, 0.2835, 0.3461], ["O", 0.8787, 0.6634, 0.4847], ["Mg", 0.257, 0.1657, 0.5693], ["O", 0.3153, 0.1318, 0.2551], ["Mg", 0.8461, 0.5728, 0.6666], ["O", 0.9785, 0.8899, 0.3312], ["Mg", 0.8682, 0.3355, 0.7109], ["O", 0.0709, 0.3479, 0.2471], ["Mg", 0.0882, 0.198, 0.6689], ["Mg", 0.0054, 0.037, 0.4816], ["O", 0.5837, 0.4742, 0.4322], ["Mg", 0.4753, 0.5534, 0.2709], ["Mg", 0.6749, 0.8735, 0.2827], ["O", 0.1984, 0.0206, 0.6206], ["Mg", 0.7426, 0.6029, 0.268], ["Mg", 0.9239, 0.8636, 0.2559], ["Mg", 0.4272, 0.495, 0.4239], ["Mg", 0.2343, 0.8755, 0.3575], ["O", 0.0809, 0.7511, 0.3925], ["O", 0.1986, 0.7882, 0.6821], ["Mg", 0.8175, 0.1465, 0.4993], ["O", 0.1913, 0.8776, 0.2857], ["O", 0.9945, 0.6714, 0.7795], ["Mg", 0.0783, 0.8094, 0.7298], ["Mg", 0.2508, 0.475, 0.5928], ["Mg", 0.5872, 0.6182, 0.8336], ["O", 0.9468, 0.4846, 0.5398], ["O", 0.1061, 0.7674, 0.5622], ["Mg", 0.2649, 0.3893, 0.3374], ["O", 0.4312, 0.2693, 0.6079], ["Mg", 0.2354, 0.4898, 0.2345], ["O", 0.4144, 0.7343, 0.5367], ["Mg", 0.4947, 0.3816, 0.5018], ["Mg", 0.8348, 0.8303, 0.7144], ["Mg", 0.4705, 0.1216, 0.6146], ["O", 0.9171, 0.2544, 0.3501], ["Mg", 0.3938, 0.7617, 0.2519], ["Mg", 0.7577, 0.1157, 0.325], ["Mg", 0.3268, 0.0985, 0.8], ["O", 0.7849, 0.9738, 0.3391], ["Mg", 0.5836, 0.8539, 0.7808], ["O", 0.8293, 0.9953, 0.4919], ["O", 0.1742, 0.6357, 0.4757], ["Mg", 0.0244, 0.6616, 0.4553], ["O", 0.2602, 0.1955, 0.8295], ["Mg", 0.8413, 0.072, 0.7013], ["O", 0.2508, 0.3293, 0.4143], ["O", 0.4721, 0.2712, 0.7735], ["O", 0.0256, 0.0433, 0.2536], ["Mg", 0.247, 0.3031, 0.4871], ["Mg", 0.9697, 0.0483, 0.3316], ["Mg", 0.1206, 0.6053, 0.375], ["Mg", 0.0688, 0.0403, 0.7541], ["Mg", 0.3271, 0.989, 0.2413], ["Mg", 0.621, 0.3882, 0.6146], ["Mg", 0.5134, 0.9011, 0.3602], ["O", 0.1982, 0.989, 0.7491], ["O", 0.4598, 0.1112, 0.6864], ["Mg", 0.7833, 0.2199, 0.8038], ["O", 0.4005, 0.9361, 0.5964], ["O", 0.9886, 0.1315, 0.7917], ["O", 0.0875, 0.9334, 0.4755], ["O", 0.1928, 0.3182, 0.8995], ["Mg", 0.4881, 0.6182, 0.672], ["O", 0.7299, 0.7771, 0.4109], ["Mg", 0.5796, 0.2689, 0.7206], ["Mg", 0.516, 0.6443, 0.5554], ["Mg", 0.7257, 0.6507, 0.4551], ["Mg", 0.0119, 0.9226, 0.6324], ["Mg", 0.3334, 0.3167, 0.7631], ["Mg", 0.1585, 0.0255, 0.2943], ["O", 0.478, 0.9265, 0.7608], ["Mg", 0.1294, 0.2339, 0.8361], ["O", 0.9398, 0.4778, 0.6632], ["Mg", 0.5828, 0.7636, 0.4495], ["O", 0.9556, 0.2695, 0.4553], ["Mg", 0.6559, 0.2382, 0.5265], ["O", 0.9868, 0.0548, 0.4087], ["Mg", 0.6391, 0.8544, 0.6664], ["O", 0.9243, 0.6984, 0.2397], ["Mg", 0.1263, 0.6032, 0.6728], ["O", 0.3497, 0.2034, 0.4971], ["Mg", 0.2832, 0.1995, 0.379], ["Mg", 0.5967, 0.3866, 0.8237], ["Mg", 0.7941, 0.7746, 0.3457], ["O", 0.6552, 0.3937, 0.5164], ["O", 0.7024, 0.0324, 0.8206], ["Mg", 0.0522, 0.5555, 0.7812], ["O", 0.1587, 0.4305, 0.5271], ["Mg", 0.3824, 0.7608, 0.6106], ["Mg", 0.048, 0.3042, 0.7604], ["Mg", 0.5684, 0.2247, 0.3486], ["O", 0.6937, 0.5629, 0.7931], ["Mg", 0.4152, 0.3045, 0.2722], ["O", 0.2409, 0.026, 0.3879], ["O", 0.6722, 0.6899, 0.6855], ["O", 0.7434, 0.7652, 0.2708], ["Mg", 0.0522, 0.907, 0.4007], ["O", 0.5739, 0.4671, 0.2689], ["Mg", 0.9969, 0.8129, 0.5287], ["Mg", 0.76, 0.8613, 0.5407], ["O", 0.2148, 0.3783, 0.7878], ["O", 0.7339, 0.9108, 0.7369], ["Mg", 0.7132, 0.1108, 0.5971], ["Mg", 0.0483, 0.2395, 0.4003], ["O", 0.2127, 0.6064, 0.6114], ["O", 0.766, 0.6041, 0.3417], ["O", 0.4536, 0.7582, 0.6771], ["Mg", 0.8873, 0.3755, 0.5983], ["O", 0.0033, 0.551, 0.3152], ["O", 0.5126, 0.4516, 0.8661], ["O", 0.6681, 0.2506, 0.6015], ["O", 0.3228, 0.7832, 0.3713], ["Mg", 0.3329, 0.7775, 0.4451], ["Mg", 0.574, 0.0482, 0.7067], ["O", 0.9295, 0.8747, 0.7768], ["Mg", 0.82, 0.5379, 0.5373], ["O", 0.1949, 0.5029, 0.3468], ["Mg", 0.5764, 0.0589, 0.4404], ["Mg", 0.0269, 0.4037, 0.3069], ["Mg", 0.6839, 0.3857, 0.4413], ["O", 0.7236, 0.3654, 0.3712], ["O", 0.7014, 0.2115, 0.7378], ["Mg", 0.1299, 0.2283, 0.2556], ["O", 0.4269, 0.4724, 0.7169], ["O", 0.9329, 0.7634, 0.6761], ["Mg", 0.3373, 0.7881, 0.723], ["Mg", 0.0765, 0.6974, 0.2725], ["O", 0.4469, 0.5273, 0.3486], ["O", 0.4487, 0.9379, 0.2368], ["O", 0.6349, 0.065, 0.5299], ["O", 0.6451, 0.7035, 0.505], ["O", 0.9422, 0.3735, 0.7819], ["Mg", 0.871, 0.535, 0.3595], ["O", 0.955, 0.4953, 0.421], ["O", 0.8982, 0.8527, 0.575], ["Mg", 0.5454, 0.0417, 0.8205], ["Mg", 0.7579, 0.7143, 0.6171], ["O", 0.2358, 0.2135, 0.7045], ["Mg", 0.0269, 0.44, 0.4822], ["O", 0.207, 0.6033, 0.7414], ["Mg", 0.8486, 0.3112, 0.406], ["Mg", 0.277, 0.0282, 0.4648], ["Mg", 0.2859, 0.0859, 0.6886], ["O", 0.4052, 0.6506, 0.4319], ["Mg", 0.8642, 0.7061, 0.8038], ["O", 0.1846, 0.3001, 0.6137], ["O", 0.6953, 0.0397, 0.2569], ["O", 0.67, 0.4326, 0.6883], ["Mg", 0.7922, 0.959, 0.4154], ["O", 0.6903, 0.0312, 0.66], ["O", 0.6032, 0.9206, 0.4258], ["O", 0.5914, 0.0837, 0.3582], ["O", 0.2021, 0.6595, 0.2383], ["Mg", 0.3507, 0.3233, 0.8814], ["Mg", 0.3545, 0.3562, 0.6509], ["O", 0.3966, 0.956, 0.4685], ["H", 0.7458, 0.0797, 0.2276], ["H", 0.1983, 0.6693, 0.2023], ["H", 0.9281, 0.6829, 0.2042], ["H", 0.5401, 0.9898, 0.2413], ["H", 0.7556, 0.8083, 0.8848], ["H", 0.1873, 0.3887, 0.9107], ["H", 0.3392, 0.9649, 0.8707], ["H", 0.6582, 0.246, 0.8781]]}, "structure_after_r2scan": {"lattice_angstrom": [[12.271, 0.0, 0.0], [-6.135, 10.627, 0.0], [0.0, 0.0, 26.489]], "sites_fractional": [["Mo", 0.213, 0.6494, 0.0557], ["Te", 0.881, 0.3122, 0.9873], ["Te", 0.8814, 0.3132, 0.1234], ["Mo", 0.384, 0.9835, 0.056], ["Te", 0.047, 0.6473, 0.9869], ["Te", 0.0449, 0.6458, 0.1226], ["Mo", 0.2109, 0.1446, 0.0573], ["Te", 0.8816, 0.8153, 0.988], ["Te", 0.8799, 0.8144, 0.122], ["Mo", 0.3858, 0.4855, 0.056], ["Te", 0.0482, 0.1463, 0.9875], ["Te", 0.0475, 0.1492, 0.1255], ["Mo", 0.5498, 0.8101, 0.0557], ["Te", 0.2157, 0.4846, 0.9896], ["Te", 0.2148, 0.4808, 0.122], ["Mo", 0.5508, 0.3125, 0.0563], ["Te", 0.2154, 0.9815, 0.9884], ["Te", 0.2146, 0.9784, 0.1245], ["Mo", 0.7119, 0.6455, 0.0545], ["Te", 0.381, 0.3117, 0.9916], ["Te", 0.3826, 0.3148, 0.1241], ["Mo", 0.8835, 0.9841, 0.056], ["Te", 0.5481, 0.6466, 0.9859], ["Te", 0.5498, 0.6467, 0.1258], ["Mo", 0.7129, 0.1461, 0.0555], ["Te", 0.3831, 0.8152, 0.9883], ["Te", 0.3831, 0.8134, 0.1221], ["Mo", 0.8808, 0.4799, 0.0548], ["Te", 0.5489, 0.1476, 0.9872], ["Te", 0.5497, 0.1476, 0.1248], ["Mo", 0.0487, 0.8134, 0.0553], ["Te", 0.7138, 0.479, 0.9869], ["Te", 0.7157, 0.4815, 0.1234], ["Mo", 0.0477, 0.3117, 0.0553], ["Te", 0.7151, 0.9798, 0.9878], ["Te", 0.7145, 0.9796, 0.1234], ["O", 0.963, 0.0118, 0.687], ["Mg", 0.3745, 0.6495, 0.3558], ["O", 0.3052, 0.3862, 0.2629], ["Mg", 0.5806, 0.4735, 0.3514], ["O", 0.5023, 0.7871, 0.3083], ["Mg", 0.0493, 0.2559, 0.5615], ["O", 0.6788, 0.8168, 0.8454], ["O", 0.3961, 0.4761, 0.5009], ["O", 0.4064, 0.6281, 0.2217], ["O", 0.1511, 0.1969, 0.3293], ["Mg", 0.3161, 0.5325, 0.7606], ["Mg", 0.2175, 0.8714, 0.6152], ["O", 0.4657, 0.6487, 0.7937], ["Mg", 0.8169, 0.9774, 0.8097], ["O", 0.6979, 0.2354, 0.4566], ["O", 0.878, 0.2211, 0.5718], ["O", 0.642, 0.7879, 0.6006], ["O", 0.4075, 0.035, 0.848], ["O", 0.1168, 0.1656, 0.5277], ["Mg", 0.6059, 0.534, 0.7293], ["O", 0.4179, 0.5219, 0.6097], ["Mg", 0.4606, 0.9217, 0.5314], ["O", 0.6963, 0.3217, 0.8504], ["O", 0.7576, 0.5604, 0.6031], ["O", 0.9629, 0.2457, 0.6985], ["Mg", 0.3012, 0.5784, 0.494], ["Mg", 0.1156, 0.626, 0.553], ["O", 0.4464, 0.2858, 0.3458], ["O", 0.8754, 0.6624, 0.4849], ["Mg", 0.255, 0.161, 0.5685], ["O", 0.3146, 0.1356, 0.2522], ["Mg", 0.8409, 0.5707, 0.6689], ["O", 0.9768, 0.893, 0.3308], ["Mg", 0.8653, 0.3334, 0.7135], ["O", 0.0669, 0.3492, 0.2439], ["Mg", 0.0861, 0.1954, 0.6731], ["Mg", 0.0041, 0.0386, 0.4818], ["O", 0.5795, 0.4761, 0.4315], ["Mg", 0.4735, 0.5559, 0.2692], ["Mg", 0.6747, 0.8783, 0.2817], ["O", 0.1931, 0.0184, 0.623], ["Mg", 0.741, 0.6063, 0.2673], ["Mg", 0.9243, 0.8664, 0.2561], ["Mg", 0.4232, 0.4979, 0.4238], ["Mg", 0.2314, 0.8779, 0.3567], ["O", 0.0792, 0.7523, 0.3916], ["O", 0.2007, 0.787, 0.6821], ["Mg", 0.8128, 0.1445, 0.5005], ["O", 0.1901, 0.8808, 0.2847], ["O", 0.0007, 0.671, 0.7779], ["Mg", 0.084, 0.8073, 0.7286], ["Mg", 0.2462, 0.4729, 0.5924], ["Mg", 0.577, 0.622, 0.8367], ["O", 0.9408, 0.482, 0.5405], ["O", 0.0975, 0.7673, 0.5658], ["Mg", 0.2626, 0.3915, 0.3367], ["O", 0.4265, 0.2652, 0.6092], ["Mg", 0.2329, 0.4949, 0.2364], ["O", 0.4122, 0.7361, 0.5371], ["Mg", 0.4886, 0.3822, 0.5012], ["Mg", 0.8269, 0.8288, 0.7198], ["Mg", 0.4692, 0.1223, 0.6184], ["O", 0.9157, 0.2577, 0.3494], ["Mg", 0.3954, 0.7663, 0.2492], ["Mg", 0.7556, 0.1181, 0.3244], ["Mg", 0.329, 0.1002, 0.8015], ["O", 0.7835, 0.9765, 0.3386], ["Mg", 0.5723, 0.8202, 0.7785], ["O", 0.8273, 0.9946, 0.4925], ["O", 0.1694, 0.6368, 0.478], ["Mg", 0.0199, 0.6606, 0.4539], ["O", 0.2601, 0.1908, 0.8347], ["Mg", 0.8362, 0.0694, 0.7016], ["O", 0.244, 0.3333, 0.4143], ["O", 0.4736, 0.2822, 0.7781], ["O", 0.0247, 0.0456, 0.2517], ["Mg", 0.2374, 0.3129, 0.4892], ["Mg", 0.9686, 0.0511, 0.3314], ["Mg", 0.1177, 0.607, 0.3713], ["Mg", 0.054, 0.0253, 0.7612], ["Mg", 0.3262, 0.9919, 0.2406], ["Mg", 0.6159, 0.3885, 0.6168], ["Mg", 0.5112, 0.9035, 0.3598], ["O", 0.1915, 0.9861, 0.7518], ["O", 0.4561, 0.1102, 0.691], ["Mg", 0.7782, 0.2451, 0.8109], ["O", 0.398, 0.9378, 0.5973], ["O", 0.9871, 0.1269, 0.7964], ["O", 0.0835, 0.9324, 0.4756], ["O", 0.2002, 0.3339, 0.8993], ["Mg", 0.4846, 0.6157, 0.6699], ["O", 0.7274, 0.7789, 0.4106], ["Mg", 0.5755, 0.2717, 0.7246], ["Mg", 0.5124, 0.6439, 0.5548], ["Mg", 0.7227, 0.6523, 0.4553], ["Mg", 0.0067, 0.9186, 0.6357], ["Mg", 0.3296, 0.3145, 0.7633], ["Mg", 0.1599, 0.033, 0.2938], ["O", 0.4818, 0.9135, 0.7632], ["Mg", 0.1288, 0.2289, 0.8395], ["O", 0.9344, 0.4748, 0.6646], ["Mg", 0.5802, 0.7671, 0.4499], ["O", 0.9468, 0.2678, 0.4553], ["Mg", 0.6488, 0.2385, 0.5269], ["O", 0.9857, 0.0577, 0.4086], ["Mg", 0.633, 0.8547, 0.6667], ["O", 0.923, 0.701, 0.2378], ["Mg", 0.1217, 0.5996, 0.6721], ["O", 0.3464, 0.2039, 0.4966], ["Mg", 0.2796, 0.2023, 0.3805], ["Mg", 0.6005, 0.4029, 0.8278], ["Mg", 0.7916, 0.7774, 0.3452], ["O", 0.6496, 0.3948, 0.5165], ["O", 0.7182, 0.0691, 0.8299], ["Mg", 0.0559, 0.5543, 0.7817], ["O", 0.1568, 0.4229, 0.5251], ["Mg", 0.3768, 0.7595, 0.6105], ["Mg", 0.0361, 0.2937, 0.7653], ["Mg", 0.5651, 0.2269, 0.3481], ["O", 0.6903, 0.5763, 0.7958], ["Mg", 0.4126, 0.3071, 0.2717], ["O", 0.2379, 0.0279, 0.3876], ["O", 0.6667, 0.6919, 0.688], ["O", 0.7425, 0.769, 0.2693], ["Mg", 0.049, 0.9082, 0.4005], ["O", 0.5722, 0.4696, 0.2673], ["Mg", 0.9919, 0.813, 0.5296], ["Mg", 0.7572, 0.8616, 0.5421], ["O", 0.207, 0.3683, 0.7888], ["O", 0.7272, 0.9141, 0.739], ["Mg", 0.7073, 0.1103, 0.5979], ["Mg", 0.0422, 0.2406, 0.4012], ["O", 0.2068, 0.6039, 0.61], ["O", 0.7635, 0.6066, 0.3406], ["O", 0.4485, 0.754, 0.6767], ["Mg", 0.88, 0.3734, 0.5995], ["O", 0.9977, 0.5523, 0.3123], ["O", 0.5152, 0.4625, 0.8726], ["O", 0.6656, 0.2524, 0.6025], ["O", 0.3203, 0.7853, 0.3705], ["Mg", 0.3246, 0.7777, 0.4446], ["Mg", 0.5745, 0.05, 0.7118], ["O", 0.9085, 0.8668, 0.7858], ["Mg", 0.8146, 0.5374, 0.5383], ["O", 0.1956, 0.5094, 0.3396], ["Mg", 0.5726, 0.06, 0.4409], ["Mg", 0.0205, 0.4041, 0.304], ["Mg", 0.6774, 0.3862, 0.4412], ["O", 0.7199, 0.3674, 0.3711], ["O", 0.6968, 0.2165, 0.7424], ["Mg", 0.1281, 0.2311, 0.2541], ["O", 0.4189, 0.4688, 0.7152], ["O", 0.9287, 0.7617, 0.6814], ["Mg", 0.3362, 0.7816, 0.7236], ["Mg", 0.0746, 0.7003, 0.2702], ["O", 0.4445, 0.5302, 0.3479], ["O", 0.4478, 0.9414, 0.2322], ["O", 0.6307, 0.0663, 0.5299], ["O", 0.6433, 0.7061, 0.505], ["O", 0.9424, 0.3765, 0.7838], ["Mg", 0.8673, 0.5357, 0.3582], ["O", 0.9566, 0.4964, 0.4189], ["O", 0.8943, 0.8522, 0.5776], ["Mg", 0.5443, 0.0178, 0.8232], ["Mg", 0.7533, 0.7138, 0.6193], ["O", 0.2379, 0.2136, 0.7047], ["Mg", 0.0229, 0.4387, 0.4829], ["O", 0.203, 0.5976, 0.7394], ["Mg", 0.844, 0.3125, 0.406], ["Mg", 0.2734, 0.0291, 0.4645], ["Mg", 0.2794, 0.0827, 0.6906], ["O", 0.4007, 0.6538, 0.4314], ["Mg", 0.8686, 0.6975, 0.8004], ["O", 0.1757, 0.301, 0.617], ["O", 0.6973, 0.0451, 0.2551], ["O", 0.6636, 0.4344, 0.6909], ["Mg", 0.7906, 0.9613, 0.4153], ["O", 0.6848, 0.0329, 0.6615], ["O", 0.6033, 0.9248, 0.425], ["O", 0.589, 0.0862, 0.3567], ["O", 0.2031, 0.664, 0.2369], ["Mg", 0.3538, 0.3272, 0.8822], ["Mg", 0.3481, 0.3523, 0.651], ["O", 0.3919, 0.9556, 0.4683], ["H", 0.7554, 0.0863, 0.2278], ["H", 0.199, 0.6714, 0.2007], ["H", 0.9238, 0.6865, 0.202], ["H", 0.5387, 0.9949, 0.2373], ["H", 0.6594, 0.8488, 0.8753], ["H", 0.2095, 0.4154, 0.8932], ["H", 0.3674, 0.0059, 0.8801], ["H", 0.7056, 0.3207, 0.8865]]}, "definitions": "The barrier for holes is the channel's valence edge less the insulator's, and that for electrons is the insulator's conduction edge less the channel's. By our own rule, the glass's valence edge passes over one filled level for every 20 anions, which in oxides usually puts it 0.2 to 0.7 eV under the highest, and with nitrogen can put it further. Its conduction edge passes over up to as many empty levels that are spread over fewer than ten atoms.", "run_times": ["r²SCAN and HSE06 on the channel in our DFT code, 2 runs (3 to 12 atoms): 17 to 235 s each on 16 vCPUs (AMD EPYC, Intel Xeon).", "melt, quench and vibrations of the glass with PET-MAD, 6 runs (132 atoms): 2,167 to 2,276 s each on 4 vCPUs (AMD EPYC).", "r²SCAN relaxation of the glass in our DFT code, 6 runs (132 atoms): 111 to 925 s each on 16 vCPUs (AMD EPYC, Intel Xeon).", "levels of the glass in our DFT code, once with HSE06 and twice with dielectric-dependent PBE0, 6 runs (132 atoms): 323 to 548 s each on 16 vCPUs (AMD EPYC).", "melt and quench of the film with PET-MAD, 16 runs (192 atoms): 2,750 to 3,723 s each on 4 vCPUs (AMD EPYC).", "relaxation of the sheet on the film with PET-MAD and D3, 16 runs (228 atoms): 575 to 1,003 s each on 4 vCPUs (AMD EPYC).", "r²SCAN+rVV10 relaxation of the stack in our DFT code, 16 runs (228 atoms): 122 to 346 s each on 16 vCPUs (AMD EPYC, Intel Xeon)."]}